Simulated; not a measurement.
{"formula": "LiVO2(IO3)2", "space_group": "P2_1/c", "property": "orbital make-up of the electronic states", "method": {"name": "r²SCAN, with Löwdin's projections of the states", "program": "our DFT code", "known_error": "In our tests on 61 crystals, our DFT code and VASP agreed within 0.05 eV on a centre and 1 point on a share nine times in ten, but another choice of orbitals often changes a share by 10 to 60% of itself, and typically moves a centre by 0.1 eV, or by 0.3 for an early metal's d and 0.7 for a metal's p."}, "notes": ["Our DFT code projects the states on free atoms' orbitals, made orthogonal by Löwdin's method, and our own script averages over energy, so counts and shares are approximate.", "A shell's centre is the mean energy of the middle 80% of its filled states, over all its element's atoms, and its marks are the means around their 10% and 90% points. Its count includes its share of the bonds, so a formally empty shell has one too.", "What a shell has below the lowest energy that is counted, as in the 2s bands of N, O and F, is left out, so its count can be short.", "Energies are from the valence-band top, and states are counted down to −12 eV. A shell may have gaps between its marks, so its centre is a mean and needn't be a level. Weight in a distant band can pull a mark far out, and the centre too.", "The shares of the highest filled and the lowest empty state are means over any states that are degenerate with them. Those within 0.3 eV can differ, since a flatter band nearby can outweigh that state.", "The rest of the states lies in shells that aren't named, such as most elements' outer s, or in no orbital, as between the atoms. Most metals' empty p shells aren't projected on, so their neighbours' counts and shares take in part of that weight.", "These states are calculated without spin–orbit coupling, which would split I 5p.", "The remaining notes are on the crystal's structure and ground state.", "In a chromate or an alkali metal's vanadate, the gap in r²SCAN can be too wide, as four were by 15 to 23% in our tests."], "structure": {"cell": {"a": 10.007, "b": 5.183, "c": 13.721, "beta": 118.45}, "sites": [["Li", "4e", 0.2388, 0.2345, 0.4349], ["V", "4e", 0.2684, 0.7224, 0.0498], ["I", "4e", 0.0735, 0.1852, 0.1681], ["I", "4e", 0.4174, 0.7033, 0.329], ["O", "4e", 0.0793, 0.0687, 0.2932], ["O", "4e", 0.1167, 0.5545, 0.4341], ["O", "4e", 0.1533, 0.0172, 0.529], ["O", "4e", 0.1877, 0.5744, 0.6567], ["O", "4e", 0.3079, 0.0769, 0.8249], ["O", "4e", 0.3613, 0.6208, 0.9855], ["O", "4e", 0.3921, 0.0941, 0.0779], ["O", "4e", 0.4258, 0.6329, 0.1983]], "relaxed_in": "r²SCAN", "starting_structure": "a measured one from the Crystallography Open Database"}, "values": {"filled_shells": {"V 3d": {"electrons_per_atom": 2.9, "centre_eV": -2.94, "lower_mark_eV": -5.1, "upper_mark_eV": -1.4}, "I 5p": {"electrons_per_atom": 2.2, "centre_eV": -5.08, "lower_mark_eV": -7.0, "upper_mark_eV": -1.9}, "O 2p": {"electrons_per_atom": 4.9, "centre_eV": -2.27, "lower_mark_eV": -5.5, "upper_mark_eV": -0.5}}, "shares_within_0.3_eV_of_the_valence_band_top_percent": {"O 2p": 89, "I 5p": 4, "V 3d": 1, "the rest": 6}, "shares_within_0.3_eV_of_the_conduction_band_bottom_percent": {"V 3d": 62, "O 2p": 23, "I 5p": 10, "the rest": 5}, "shares_of_the_highest_filled_state_percent": {"O 2p": 88, "I 5p": 4, "V 3d": 1, "the rest": 7}, "shares_of_the_lowest_empty_state_percent": {"V 3d": 60, "O 2p": 22, "I 5p": 13, "the rest": 5}}, "ground_state": {"method": "r²SCAN", "program": "our DFT code", "energy_above_hull_meV_per_atom": 0, "magnetic_order": "none"}, "run_times": {"this_property": ["Our DFT code, r²SCAN single point with density of states (48 atoms, 45 k-points, 330-point k-mesh for the density of states): 2.2 min on 16 vCPUs (AMD EPYC)."]}}